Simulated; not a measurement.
{"formula": "MnPdRh2S8", "space_group": "P2/m", "property": "magnetic ground state among collinear orders", "method": {"name": "r²SCAN", "program": "dft", "known_error": "On metals of V to Ni other than oxides and halides in our tests, it told rightly whether a magnet has a net moment or is an antiferromagnet in 82 of 96, made strong magnets' net moments 14% too large on average, and gave moments to 13 of 22 that have no magnetic order. Its competing phases and elements may have used any of our builds. Put on one zero, their energies agreed within 0.13 meV per atom in nine of ten, but about one magnetic run in fifty ended in another state."}, "notes": ["The moments are spins alone, and a site's is that within a sphere whose radius is about 0.4 of its atom's shortest bond.", "Moments that are too large can reverse the polarisation's sign, as they do in iron.", "In our tests r²SCAN made most magnetic metals' net moments too large, a few by over half. A weak moment can be several times too large, and even a large one may not be real.", "Without a U, r²SCAN can turn an insulating sulfide or selenide with moments into a metal, as r²SCAN did GaV₄S₈ in our tests, though most such metals had no gap in HSE06 either."], "caution": "Some of these results are doubtful; see the notes after them.", "values": {"magnetic_order": "ferrimagnetic", "kind_of_order_is_decided_in_this_method": true, "net_moment_μB_per_formula_unit": 3.27, "magnetisation_T": 0.19, "site_moments_μB": {"Mn": 4.11, "Pd": -0.04, "Rh": -0.4}, "spin_polarisation_at_fermi_level_percent": -8, "list_of_orders": [{"order": "parallel spins on Mn with Rh opposed", "energy_meV_per_magnetic_atom": 0}, {"order": "spins opposed in all of the Mn–Mn pairs at 4.72 Å, all at 5.89 Å and all at 7.37 Å (0.3 μB on Rh)", "energy_meV_per_magnetic_atom": 32}, {"order": "spins opposed in none of the Mn–Mn pairs at 4.72 Å, all at 5.89 Å and none at 7.37 Å", "energy_meV_per_magnetic_atom": 41}, {"order": "spins opposed in none of the Mn–Mn pairs at 4.72 Å, none at 5.89 Å and all at 7.37 Å (0.2 μB on Rh)", "energy_meV_per_magnetic_atom": 42}]}, "structure": {"cell": {"a": 4.719, "b": 7.374, "c": 5.886, "beta": 89.55}, "sites": [["Mn", "1a", 0, 0, 0], ["Pd", "1b", 0, 0.5, 0], ["Rh", "2l", 0.5, 0.2504, 0.5], ["S", "2m", 0.1877, 0, 0.3997], ["S", "2n", 0.1857, 0.5, 0.4017], ["S", "4o", 0.3297, 0.2528, 0.884]], "relaxed_in": "r²SCAN", "starting_structure": "a calculated one from the Alexandria database"}, "ground_state": {"method": "r²SCAN", "program": "dft", "energy_above_hull_meV_per_atom": 137}, "notes_on_the_results": {"notes": ["By their coarse meshes of k-points, the list's energies can be several meV off.", "The polarisation is averaged over about 0.1 eV, and is negative since it favours the minority spin.", "This is the lowest state found from 18 collinear starts. The list's distances and energies, per Mn, are from rougher runs with fewer k-points, on one structure close to the final one. With the two compared states relaxed and with the full k-points, the best other state whose large spins aren't parallel lies 30 meV per Mn higher. The list leaves out further states, from +55 up."]}}